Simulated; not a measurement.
{"formula": "GeS", "space_group": "P2_1/m", "property": "point defect", "of": {"defect": "F on S's site"}, "method": {"name": "HSE06 supercell at one k-point, with the atoms held where r²SCAN+rVV10 left them after a search in PBEsol, and corrected for its size", "program": "VASP 6.6.1, with our DFT code for the band gap and the permittivities, and pydefect 0.10.1 for the correction"}, "notes": ["Charges from +1 to −3 were calculated, in a supercell of 48 atoms whose images lie 10.6 Å apart. There, at one mean-value k-point, away from Γ, VASP relaxed 19 defect structures with PBEsol, and then, with r²SCAN+rVV10, the best at each charge that the defect held. A relaxation stops, often at its first step in the second functional, once it is predicted to gain under 4 meV more in the first or 8 meV in the second, and that gain is counted. One that runs out of steps may have up to 50 meV left. The size correction (after Kumagai and Oba) uses a static permittivity of 10 to 40 by axis.", "Only the nearest neighbours are listed, so longer bonds may be left out.", "A shallow level's depth isn't the hybrid's own, since the model takes its mass and permittivity from the study in r²SCAN."], "caution": "Some of these results are doubtful; see the notes after them.", "structure": {"cell": {"a": 4.495, "b": 3.636, "c": 5.639, "beta": 110.66}, "sites": [["Ge", "2e", 0.2421, 0.25, 0.389], ["S", "2e", 0.1326, 0.25, 0.7771]], "relaxed_in": "r²SCAN+rVV10", "starting_structure": "a calculated one from the Alexandria database"}, "values": {"host_band_gap_eV": 0.47, "stable_charges": [1, 0], "transition_levels": [{"charges": "+1/0", "above_valence_band_eV": 0.47, "below_conduction_band_eV": 0.0, "kind": "shallow donor"}]}, "ground_state": {"method": "r²SCAN+rVV10", "program": "our DFT code", "energy_above_hull_meV_per_atom": 50, "magnetic_order": "none"}, "notes_on_the_results": {"notes": ["The perfect crystal gains by a distortion that a defect or a carrier set off in another calculation, so it is probably unstable at 0 K, and these numbers are for the undistorted form.", "VASP then ran HSE06 on four of the defect's structures and on the perfect cell, with the atoms held. Those are the states that were stable in r²SCAN or might become so, and the hybrid hasn't tested any other charge. The valence-band top is the perfect cell's highest level, moved by r²SCAN's step from its k-point to the true top, and the gap of 0.5 eV is HSE06's by our DFT code.", "As the Fermi level rises through the gap, the defect's charge goes from +1 to 0. (+1/0) is shallow: no deeper state of its electron was found, and a hydrogen-like model with a calculated band mass of 0.21 free-electron masses binds it by under 0.01 eV. No negative state was found to be stable in the gap (though the crossing (+1/−1) lies only 0.04 eV inside the conduction band).", "Counting from the valence-band top, the study from r²SCAN+rVV10's energies, in the same gap, has (+1/−1) at 0.32 eV.", "At a charge of +1, it has 3 Ge at 1.95 to 2.58 Å, where S had 3 Ge at 2.42 Å, and lies 0.6 Å off the site.", "The remaining notes are on the crystal's structure and ground state.", "Another structure of this formula, a measured one (COD 2107064) in space group Pnma, whose strongest bonds, judged by their lengths, form layers, lies 30 meV per atom below the crystal.", "In r²SCAN+rVV10, a gap as narrow as this crystal's is often half the real one, or less."], "on_the_method": {"known_error": "Twenty donors' levels were 0.13 eV from measured ones on average, but the eight deeper than 0.1 eV were 0.3 off and the worst 1.2."}}, "run_times": {"this_property": ["Our DFT code, r²SCAN single point, 2 runs (4 atoms): 4 s (96 k-points) and 8 s (420 k-points) on 4 vCPUs (AMD EPYC).", "Our DFT code, r²SCAN single point with band energies, 4 runs (4 atoms, 270 k-points): from 5 s (bands at 20 k-points) to 10 s (bands at 390 k-points) on 4 vCPUs (AMD EPYC), summing to 29 s.", "Our DFT code, HSE06 single point with band energies, 3 runs (4 atoms, 180 k-points): from 54 s (bands at 5 k-points) to 69 s (bands at 10 k-points) on 16 vCPUs (AMD EPYC), summing to 3.0 min.", "Our DFT code, r²SCAN single point with band energies (4 atoms, 200 k-points, bands at 4 k-points): 6 s on 4 vCPUs (AMD EPYC).", "Our DFT code, r²SCAN DFPT Γ-point phonons, permittivity and Born charges with their ground state (4 atoms, 420 k-points, further k-points of its own for the field's response): 32 s on 16 vCPUs (AMD EPYC).", "pydefect, finite-size charge corrections, 23 runs: 2 to 3 s each on 4 vCPUs, summing to 48 s.", "Its runs, timed or not, include those on the perfect crystal, and the semilocal search for the defect's structures."]}}